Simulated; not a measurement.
{"material": "amorphous Ge₂₅As₁₄Se₅₅Te₆", "nominal_atomic_percent": {"As": 14.0, "Ge": 25.0, "Se": 55.0, "Te": 6.0}, "how_its_cells_were_made": "A learned potential (a NEP) cooled 6 melts of about 100 atoms (starting temperature 1200 K) at 0.7 K/ps, under 0.3 GPa, and another, PET-MAD, annealed them. VASP, in r²SCAN+rVV10 without spin, then relaxed each glass's atoms and volume at 0 K. The melts were cooled under a load, which was chosen to bring six trial glasses near their measured densities. So fast a quench leaves more disorder than a real glass has, and the composition may really crystallise or unmix.", "cells": 6, "density": {"method": "The volume that VASP's r²SCAN+rVV10 gave after the learned potential's quench.", "known_error": "It was about 4% under the measured density in 32 chalcogenide glasses and films.", "g_per_cm3": 4.43}, "thermal_conductivity": {"method": "Calculated by the harmonic theory of Allen and Feldman, in r²SCAN+rVV10 without spin, by our plane-wave PAW DFT code. That relaxed each cell's atoms again at its volume, to 0.003 eV/Å, and found its force constants by perturbation theory, at 300 eV and Γ. They were interpolated to 4×4×4 wavevectors, with the long-ranged forces of the Born charges. A mode's diffusivity sums its couplings to the others by the heat flux, and we gave that sum's delta function a Gaussian's standard deviation of 0.39 to 0.4 meV, which is four spacings of the lower half of the modes. The modes have Bose–Einstein statistics, and the structure is frozen at every temperature. Anharmonicity, the long free paths of sound waves, any electrons' heat and a film's interfaces are left out.", "known_error": "It usually reads low, and it failed its check on changes. For about 35 chalcogenide glasses and films at room temperature, it gave a median of about 0.75 of the measured value, and 0.6 to 1.15 for eight in ten. Most bulk selenides read about 0.7, as did Ge₂Sb₂Te₅, the best-measured film, while one laboratory's films and two Te-rich glasses mostly read high. It followed the changes among bulk Ge–Ga–Se glasses, but among like tellurides it did worse than assuming none. Other temperatures are unchecked, and many such glasses soften or crystallise below 600 K.", "numerical_tests": "In tests on about ten chalcogenide cells, another k-point moved the value at 300 K by up to 4%, and the recommended 500 eV by about 1% at most. Leaving out the Born charges' forces lowered it by 2 to 6%. VASP's force constants, with our own sum, gave 7% more in one cell. Twice the atoms moved GeSe₂'s by −1 ± 3%.", "cautions": ["Some of these results are doubtful; see the notes after them."], "at_300_k_w_per_m_k": 0.151, "its_standard_error_over_the_cells": 0.002, "by_cell_at_300_k_w_per_m_k": {"1": 0.148, "2": 0.144, "3": 0.16, "4": 0.151, "5": 0.155, "6": 0.147}, "thermal_diffusivity_at_300_k_mm2_per_s": 0.115, "by_temperature_w_per_m_k": {"100 K": 0.135, "150 K": 0.144, "200 K": 0.148, "250 K": 0.15, "300 K": 0.151, "400 K": 0.152, "500 K": 0.153, "600 K": 0.153}, "notes_on_the_results": {"cautions": ["In cell 1, some interpolated modes away from Γ are imaginary, and are left out."]}}, "minimum_thermal_conductivity": {"method": "Cahill and Pohl's formula, for comparison, with the speeds of sound from Voigt's averages of VASP's r²SCAN+rVV10 elastic constants. For those a learned potential proposed how the ions follow a strain.", "known_error": "It reads high. For about 35 chalcogenides, the value at 300 K was a median 1.3 times the measured one, and 1.1 to 2.1 for eight in ten. Such cells' Young's moduli average about 14% under the measured ones, so the speeds are probably a little low.", "longitudinal_and_transverse_speeds_km_per_s": [2.3, 1.25], "at_300_k_w_per_m_k": 0.27, "at_high_temperature_w_per_m_k": 0.28}, "thermodynamics": {"method": "Our harmonic sums over the same r²SCAN+rVV10 modes of our DFT code, at constant volume.", "known_error": "They weren't checked against measurements. They leave out anharmonicity, expansion, the glass transition and the configurational entropy.", "heat_capacity_j_per_g_k": {"100 K": 0.214, "150 K": 0.257, "200 K": 0.278, "250 K": 0.289, "300 K": 0.296, "400 K": 0.303, "500 K": 0.307, "600 K": 0.308}, "vibrational_entropy_at_300_k_j_per_k_and_mole_of_atoms": 40.6, "zero_point_energy_mev_per_atom": 27.3}, "vibrations": {"method": "Our sums over the same harmonic r²SCAN+rVV10 modes and Allen–Feldman diffusivities of our DFT code, with the cells pooled. A participation ratio is 1 where all atoms share a mode's energy equally.", "known_error": "They weren't checked against measurements. In four cells of various glasses, VASP's wavenumbers agreed within about 5 cm⁻¹ (root mean square). So small a cell describes the lowest band poorly, and overstates a localised mode's participation ratio.", "columns": ["per cent of the modes", "their mean diffusivity in mm²/s", "per cent of the conductivity at 300 K", "their mean participation ratio at Γ", "per cent of the infrared intensity at Γ, by the Born charges of every cell"], "by_wavenumber_per_cm": {"0 to 20": [2.3, 0.491, 10.6, 0.4, 0.1], "20 to 40": [8.0, 0.298, 21.8, 0.45, 0.8], "40 to 60": [10.2, 0.212, 19.7, 0.45, 1.7], "60 to 80": [10.8, 0.168, 16.5, 0.45, 2.2], "80 to 100": [10.6, 0.128, 12.2, 0.44, 3.3], "100 to 120": [7.9, 0.089, 6.3, 0.38, 3.2], "120 to 140": [5.2, 0.061, 2.8, 0.29, 2.8], "140 to 160": [3.0, 0.026, 0.7, 0.15, 4.2], "160 to 180": [2.8, 0.02, 0.5, 0.1, 5.5], "180 to 200": [5.9, 0.021, 1.1, 0.13, 7.7], "200 to 220": [4.9, 0.018, 0.7, 0.12, 9.0], "220 to 240": [5.9, 0.026, 1.3, 0.13, 15.7], "240 to 260": [6.2, 0.035, 1.8, 0.16, 17.2], "260 to 280": [6.6, 0.037, 2.0, 0.17, 11.7], "280 to 300": [6.0, 0.033, 1.5, 0.15, 9.4], "300 to 320": [3.3, 0.018, 0.5, 0.08, 5.1], "320 to 340": [0.4, 0.007, 0.0, 0.06, 0.5]}}, "dielectric_response": {"method": "Perturbation theory in r²SCAN+rVV10 by our DFT code, on one shifted k-point, with the ions' part from the harmonic modes at Γ. One soft mode can dominate that part in a cell, so these are medians over every cell.", "known_error": "These weren't checked against measurements, and defect levels in a quenched cell's gap can inflate them. In 99 chalcogenide cells the electronic constant was a median 6% above that of a method in VASP, and the static one 9%. In cells 2, 4 and 5, the program warned that the k-points may be too few for this response.", "electronic_dielectric_constant": 8.09, "static_dielectric_constant": 12.1, "mean_born_charges_e": {"As": 1.25, "Ge": 2.39, "Se": -1.35, "Te": -0.45}}, "run_times": ["r²SCAN+rVV10 relaxation, perturbation theory with a field and Allen–Feldman sums in our DFT code, 6 runs (100 atoms): 960 to 1,272 s each on 16 vCPUs (AMD EPYC)."]}